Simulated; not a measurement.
{"formula": "Na2Gd2Ti3O10", "space_group": "I4/mmm", "property": "infrared spectrum", "method": {"name": "r²SCAN, from the harmonic vibrations at Γ and the Born charges, with those charges from Berry phases, and with the electronic permittivity in HSE06", "program": "dft", "known_error": "In our tests of r²SCAN on 200 measured infrared and Raman lines of 41 crystals, half of the frequencies were within 1.6% and nine in ten within 7%, soft ones worst, but no intensity was compared with a measurement; none of those tests was on a magnet."}, "notes": ["In our tests HSE06's electronic permittivity was 5% below the measured one in MnO, and 7 to 25% below PBEsol+U's in four oxides.", "By symmetry, the optical modes are 6A1g + B1g + 7Eg, seen in Raman spectra alone; 7A2u + 9Eu, seen in infrared spectra alone; and 2B2u, seen in neither.", "Only a few kinds of bond are examined in naming a mode's motion, so it may also stretch others.", "The magnetic order has less symmetry than the atoms, and the modes are averaged over its domains, so any splitting that it causes is left out.", "The lines are at their harmonic, transverse frequencies, and a negative one is imaginary. Stability away from Γ wasn't calculated. Intensities are areas, averaged over directions and for a mole of the formula as it's written. A relative one has the largest as 100, and is null where symmetry forbids the line. Brackets give the direction of the field that is absorbed. Only the main shares of the kinetic energy are given.", "The remaining notes are on the crystal's structure and ground state.", "The gap in r²SCAN is typically 20 to 30% too narrow, by our tests.", "r²SCAN can choose the wrong magnetic order, or give one to a crystal that really has none."], "caution": "Some of these results are doubtful; see the notes after them.", "structure": {"cell": {"a": 3.796, "c": 28.355}, "sites": [["Na", "4e", 0, 0, 0.2878], ["Gd", "4e", 0, 0, 0.4245], ["Ti", "2a", 0, 0, 0], ["Ti", "4e", 0, 0, 0.146], ["O", "4c", 0, 0.5, 0], ["O", "4e", 0, 0, 0.0675], ["O", "4e", 0, 0, 0.2077], ["O", "8g", 0, 0.5, 0.1306]], "relaxed_in": "r²SCAN", "starting_structure": "a calculated one from the Materials Project"}, "values": {"infrared_active_lines": 16, "strongest_line_cm-1": null, "as_calculated_for_the_unstable_structure": {"strongest_line_cm-1": 280, "its_intensity_km_per_mol": 3918, "total_intensity_km_per_mol": 22635, "highest_polar_longitudinal_frequency_cm-1": 913, "lines": [{"frequency_cm-1": -112, "symmetry": "Eu (⊥ c)", "relative_intensity": 96, "raman_active": false, "kinetic_energy": "O 73%, Gd 25%"}, {"frequency_cm-1": -17, "symmetry": "Eg", "relative_intensity": null, "raman_active": true, "kinetic_energy": "Gd 93%"}, {"frequency_cm-1": 56, "symmetry": "Eu (⊥ c)", "relative_intensity": 8, "raman_active": false, "kinetic_energy": "Na 87%"}, {"frequency_cm-1": 88, "symmetry": "Eu (⊥ c)", "relative_intensity": 19, "raman_active": false, "kinetic_energy": "O 72%"}, {"frequency_cm-1": 94, "symmetry": "Eg", "relative_intensity": null, "raman_active": true, "kinetic_energy": "Na 95%"}, {"frequency_cm-1": 106, "symmetry": "A1g", "relative_intensity": null, "raman_active": true, "kinetic_energy": "Gd 71%, O 16%"}, {"frequency_cm-1": 120, "symmetry": "Eg", "relative_intensity": null, "raman_active": true, "kinetic_energy": "O 56%, Ti 41%"}, {"frequency_cm-1": 138, "symmetry": "B2u", "relative_intensity": null, "raman_active": false, "kinetic_energy": "O 100%"}, {"frequency_cm-1": 143, "symmetry": "A2u (∥ c)", "relative_intensity": 15, "raman_active": false, "kinetic_energy": "O 41%, Na 29%, Ti 23%"}, {"frequency_cm-1": 163, "symmetry": "Eu (⊥ c)", "relative_intensity": 11, "raman_active": false, "kinetic_energy": "Ti 70%, O 29%"}, {"frequency_cm-1": 170, "symmetry": "A2u (∥ c)", "relative_intensity": 0, "raman_active": false, "kinetic_energy": "Gd 42%, Na 32%, Ti 17%"}, {"frequency_cm-1": 195, "symmetry": "Eu (⊥ c)", "relative_intensity": 36, "raman_active": false, "kinetic_energy": "O 88%"}, {"frequency_cm-1": 207, "symmetry": "A1g", "relative_intensity": null, "raman_active": true, "kinetic_energy": "Na 41%, Ti 29%, Gd 17%"}, {"frequency_cm-1": 218, "symmetry": "Eg", "relative_intensity": null, "raman_active": true, "kinetic_energy": "O 98%"}, {"frequency_cm-1": 223, "symmetry": "Eu (⊥ c)", "relative_intensity": 33, "raman_active": false, "kinetic_energy": "O 62%, Ti 30%"}, {"frequency_cm-1": 239, "symmetry": "A2u (∥ c)", "relative_intensity": 8, "raman_active": false, "kinetic_energy": "Ti 39%, O 34%, Na 25%"}, {"frequency_cm-1": 240, "symmetry": "A1g", "relative_intensity": null, "raman_active": true, "kinetic_energy": "Na 59%, Ti 21%"}, {"frequency_cm-1": 271, "symmetry": "Eg", "relative_intensity": null, "raman_active": true, "kinetic_energy": "O 78%, Ti 19%"}, {"frequency_cm-1": 280, "symmetry": "Eu (⊥ c)", "relative_intensity": 100, "raman_active": false, "kinetic_energy": "O 54%, Ti 44%"}, {"frequency_cm-1": 285, "symmetry": "Eg", "relative_intensity": null, "raman_active": true, "kinetic_energy": "O 64%, Ti 33%"}, {"frequency_cm-1": 304, "symmetry": "B1g", "relative_intensity": null, "raman_active": true, "kinetic_energy": "O 100%"}, {"frequency_cm-1": 306, "symmetry": "B2u", "relative_intensity": null, "raman_active": false, "kinetic_energy": "O 100%"}, {"frequency_cm-1": 434, "symmetry": "A2u (∥ c)", "relative_intensity": 21, "raman_active": false, "kinetic_energy": "O 57%, Ti 39%"}, {"frequency_cm-1": 494, "symmetry": "A2u (∥ c)", "relative_intensity": 13, "raman_active": false, "kinetic_energy": "O 74%, Ti 22%"}, {"frequency_cm-1": 512, "symmetry": "A1g", "relative_intensity": null, "raman_active": true, "kinetic_energy": "O 86%"}, {"frequency_cm-1": 619, "symmetry": "Eu (⊥ c)", "relative_intensity": 48, "raman_active": false, "kinetic_energy": "O 97%", "motion": "stretches Ti–O"}, {"frequency_cm-1": 621, "symmetry": "Eg", "relative_intensity": null, "raman_active": true, "kinetic_energy": "O 97%", "motion": "stretches Ti–O"}, {"frequency_cm-1": 636, "symmetry": "A2u (∥ c)", "relative_intensity": 63, "raman_active": false, "kinetic_energy": "O 84%, Ti 16%", "motion": "stretches Ti–O"}, {"frequency_cm-1": 661, "symmetry": "Eu (⊥ c)", "relative_intensity": 87, "raman_active": false, "kinetic_energy": "O 97%", "motion": "stretches Ti–O"}, {"frequency_cm-1": 716, "symmetry": "A1g", "relative_intensity": null, "raman_active": true, "kinetic_energy": "O 99%", "motion": "stretches Ti–O"}, {"frequency_cm-1": 851, "symmetry": "A2u (∥ c)", "relative_intensity": 20, "raman_active": false, "kinetic_energy": "O 77%, Ti 22%", "motion": "stretches Ti–O"}, {"frequency_cm-1": 899, "symmetry": "A1g", "relative_intensity": null, "raman_active": true, "kinetic_energy": "O 75%, Ti 25%", "motion": "stretches Ti–O"}]}}, "ground_state": {"method": "r²SCAN", "program": "dft", "energy_above_hull_meV_per_atom": 77, "magnetic_order": "antiferromagnetic"}, "notes_on_the_results": {"notes": ["The second strongest line, at 112i cm⁻¹, is 96% as strong as the strongest, so a small error could make them change places. No line or strength counts as a value, since the structure is unstable.", "The Born charges, as means over directions and each element's atoms, are 1.27 for Na, 3.90 for Gd, 5.44 for Ti and −2.67 for O. A line's dipole needn't follow from the mean Born charges, since their principal values run from 1.08 to 1.64 for Na, from 4.50 to 6.81 for Ti and from −5.52 to −1.23 for O.", "An imaginary frequency means that in r²SCAN the crystal would distort along that vibration. Moving the atoms along the vibration at 112i cm⁻¹ would lower the space group to Imm2 or Fmm2, or further, depending on how its components are combined."]}, "run_times": {"this_property": ["r²SCAN finite-difference Γ-point phonons with their ground state (34 atoms, 48 k-points, spin-polarised): 16 min on 16 vCPUs (AMD EPYC).", "r²SCAN single point with Berry-phase polarisation, 23 runs (34 atoms, 6×6×6 k-mesh, spin-polarised): 54 s to 5.8 min each on 16 vCPUs, summing to 54 min.", "HSE06 single point (34 atoms, 24 k-points, spin-polarised): 78 s on 16 vCPUs (AMD EPYC).", "HSE06 DFPT permittivity and Born charges with their ground state (34 atoms, 24 k-points, further k-points of its own for the field's response, spin-polarised): 14 min on 32 vCPUs (AMD EPYC).", "Together these used 26 vCPU-hours."]}}